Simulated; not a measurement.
{"formula": "NiSO4·H2O", "space_group": "C2/c", "property": "relaxed structure and ground state", "method": {"name": "rVV10", "program": "VASP 6.6.1", "in_general": "The crystal is relaxed with density functional theory in VASP, a plane-wave PAW code, using rVV10, a nonlocal van der Waals functional, with spin. DFT starts from a learned potential's guess (PET-MAD or PET-OMat) where that lies near the starting structure, and from the starting structure too where the guess goes far. A few collinear magnetic orders are tried wherever a moment survives, and the relaxation keeps the starting symmetry unless such an order lowers it. All this is at 0 K, for perfectly ordered crystals, without zero-point energy, spin–orbit coupling or a Hubbard U. VASP gives the energies, forces and stresses, and our own optimiser moves the atoms and the cell, with the stress corrected for the finite cutoff.", "caveats": ["This functional's exchange is a GGA's, which makes a magnetic insulator's gap far too narrow, or closes it. In our test rev-vdW-DF2 gave NiCl₂ 1.0 eV, where HSE06 gave 4.2."]}, "notes": ["This functional's exchange is a GGA's, which makes a magnetic insulator's gap far too narrow, or closes it. In our test rev-vdW-DF2 gave NiCl₂ 1.0 eV, where HSE06 gave 4.2."], "structure": {"cell": {"a": 6.83, "b": 7.68, "c": 7.455, "beta": 117.17}, "sites": [["Ni", "4c", 0.25, 0.25, 0], ["H", "8f", 0.0875, 0.0434, 0.7035], ["S", "4e", 0, 0.4079, 0.25], ["O", "4e", 0, 0.8803, 0.25], ["O", "8f", 0.0108, 0.2977, 0.0903], ["O", "8f", 0.2028, 0.4773, 0.84]], "relaxed_in": "rVV10", "starting_structure": "a measured one from the Crystallography Open Database", "before_relaxation": {"space_group": "C2/c", "cell": {"a": 6.804, "b": 7.618, "c": 7.399, "beta": 117.01}, "sites": [["Ni", "4c", 0.25, 0.25, 0], ["H", "8f", 0.065, 0.055, 0.706], ["S", "4e", 0, 0.4076, 0.25], ["O", "4e", 0, 0.8806, 0.25], ["O", "8f", 0.0178, 0.2977, 0.0953], ["O", "8f", 0.1995, 0.4789, 0.8445]]}}, "values": {"volume_Å3_per_atom": 9.66, "density_g_per_cm3": 3.3, "formation_energy_eV_per_atom": -1.199, "band_gap_eV": 1.73, "least_direct_gap_eV": 1.75, "magnetic_order": "antiferromagnetic", "net_spin_moment_μB_per_formula_unit": 0.0, "largest_atomic_spin_moment_μB": 1.6}, "measured": ["Measured at 113 K: a = 6.804 Å, b = 7.618 Å, c = 7.399 Å and β = 117.01° (Talla et al., American Mineralogist 105, 1472, 2020; COD 9017870). The relaxed volume is 1.8% larger. In the measured cell, the relaxed fractional coordinates put every atom but H within 0.05 Å of its measured place, and every H within 0.19 Å. A measured place of H is often rough, above all where it was found with X-rays, which hardly see H and put it too near the atom that it is bonded to."], "notes_on_the_results": {"notes": ["Relaxed NiSO₄·H₂O: space group C2/c, 18 atoms in the primitive cell, 9.66 Å³ per atom, 3.30 g/cm³", "Neighbours: Ni has 6 O (2 at 2.05, 2 at 2.06 and 2 at 2.12 Å) [NiO₆ octahedron, angles 84 to 96°]. H has 1 O at 1.00 Å, and faces 1 O at 1.68 Å (O–H···O 159°). S has 4 O (2 at 1.49 and 2 at 1.52 Å). O1 has 2 H at 1.00 Å (109° apart) and 2 Ni at 2.12 Å (Ni–O–Ni 124°). O2 has 1 S at 1.49 Å and 1 Ni at 2.06 Å (S–O–Ni 134°). O3 has 1 S at 1.52 Å and 1 Ni at 2.05 Å (S–O–Ni 128°). The shortest Ni–Ni distance is 3.73 Å.", "DFT ends in this structure both from the starting structure and from a learned potential's guess.", "Formation energy: −1.199 eV per atom, from ferromagnetic fcc Ni (space group Fm-3m), H₂ molecules, orthorhombic S₈ (space group Fddd) and O₂ molecules.", "Magnetism: antiferromagnetic, with no net moment. Spins are opposed in all of the Ni–Ni pairs at 3.73 Å and in none at 5.14 Å. The spins form alternating (001) layers, 3.3 Å apart. The moments within atomic spheres, whose radii are about 0.4 of each atom's shortest bond and so grow with it, are Ni ±1.60, O3 ±0.04 μB.", "No state is clearly lower than this one, of those found from ten collinear starts. On the structure relaxed from parallel spins, rougher runs with fewer k-points give the states these energies in meV per Ni, by the share of Ni–Ni pairs that are opposed: all at 3.73 Å and half at 5.14 Å, −8.8; this order (all at 3.73 Å and none at 5.14 Å), −7.5; all at 3.73 Å and all at 5.14 Å, −7.3; half at 3.73 Å and none at 5.14 Å, −5.2; parallel, 0. With each relaxed and with the full k-points, this state lies 7.8 meV per Ni below parallel spins. The list leaves out further states, from −4.8 up.", "Band gap (rVV10): 1.73 eV, indirect, from the zone-boundary point k = (0.5, 0.5, −0.5) to the zone-boundary point k = (1, 0, −0.5). The least direct gap is 1.75 eV, at the zone-boundary point k = (0.5, 0.5, −0.5). Here k is in the reciprocal axes of the conventional cell."]}, "run_times": {"this_calculation": ["VASP, rVV10 single point, 20 runs: from 24 s (18 atoms, 32 k-points, light settings) to 9.5 min (36 atoms, 64 k-points, spin-polarised) on 32 vCPUs, summing to 43 min.", "The learned potential PET-OMat, finite-difference Hessian to precondition DFT's relaxation, 3 runs (18 atoms): 8 to 14 s each on 4 vCPUs (AMD EPYC), summing to 33 s.", "VASP, rVV10 relaxation, 3 runs (18 atoms, spin-polarised): from 5.3 min (32 k-points, 4 steps) to 9.4 min (128 k-points, 3 steps) on 32 vCPUs (Intel Xeon), summing to 21 min.", "VASP, rVV10 single point with band energies (18 atoms, 128 k-points, bands at 200 k-points, spin-polarised): 8.5 min on 32 vCPUs (Intel Xeon).", "Together these used 39 vCPU-hours."]}}